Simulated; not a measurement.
{"film": "amorphous In–Ga oxide (In:Ga = 2:1)", "defect": "one added H", "method": "Plane-wave PAW DFT in VASP 6.6.1, with the potentials In_d, Ga_d_GW, Zn, O and H, at 450 eV, in a periodic amorphous cell of about 72 metal atoms, made self-consistent at the one k-point (¼, ¼, ¼). Each run begins with a rough one in PBEsol, which in a charged cell gives a BRMIX warning, as it starts from neutral atoms. Every run is a single point at a structure that r²SCAN relaxed in our DFT code, in a cell that a learned potential had quenched. A defect's structure is a minimum from a search about one site. It needn't be the lowest there, nor its charge the stable one. The cell has one defect for about 100 O, and a uniform background cancels any charge. Its O are matched to the perfect film's by the least movement, which also names any vacant site, and a distance from the defect is from the nearest of that site and its H. r²SCAN and LAK are meta-GGAs, and HSE06 is a screened hybrid. A shift is a core electron's binding energy, as XPS sees it, less its element's mean in the perfect cell. An initial-state shift has no hole, and is that of the depth of r²SCAN's 1s level, for the metals too. A shift with the hole comes from the cost in total energy of taking an electron from one atom's O 1s, In 3d, Ga 2p or Zn 2p shell and out of the cell, while the valence electrons relax, without spin, and the atoms and the other core electrons are held. That cost less the 1s level's depth is set against its mean over eight O, or two atoms of that metal, drawn at random from the perfect cell, and the difference is added to the initial-state shift. A defect's cell is aligned with the perfect one on the levels of the half of the atoms that lie furthest from the defect. The atoms described are any hydroxyl's O, the nearest metal to any H on metal and, where electrons are trapped, the nearby metal or pair of metals whose spheres gain most s electrons in r²SCAN. Beside an H, those must also match the metals that hold the electrons in our DFT code. If that leaves no O or no metal, the most changed one is added, which is that within 4 Å whose 1s level the defect moves most, up or down. In, Ga and Zn count as bonded to O within 2.65, 2.35 and 2.5 Å, and to H within 2.45, 2.2 and 2.25, and H to O within 1.3.", "film's_making": "The film is modelled by 8 cubic, periodic and stoichiometric cells of 180 atoms, with no surface and no hydrogen of their own. A learned potential cooled each from a melt, at 10 K/ps from 1,900 to 700 K, at no pressure. r²SCAN relaxed the cells to zero pressure, though a cube keeps a shear stress of about 1 GPa, and aged them: it put a vacancy (neutral, and +2) or a proton at each O, or a hydride beside each metal atom, relaxed, undid that and relaxed again, and kept any form that was over 0.04 eV lower with no O–O or metal–metal bond. A wider search can still find lower ones. A sputtered or ALD film isn't made so, and its structure may differ.", "known_errors": "An initial-state shift can have the wrong sign beside a defect: in our first 450 or so defects, r²SCAN's hole added 0.4 to 1.0 eV at a hydroxyl, and took 0.3 to 1.0 eV from a metal with trapped electrons, 0.2 ± 0.1 from a hydride's metal and 0.1 ± 0.2 from an O beside a vacancy. Beside a charged defect that was alone, with no free carriers, the shifts would be roughly 0.2 eV higher for each positive charge and lower for each negative one, which can be 100% of them, and that isn't added. The few drawn atoms leave the zero of the shifts with a hole unsure by about 0.04 eV, or 8% of a shift of 0.5 eV. In five defects' cells, a cutoff of 600 eV or four k-points moved r²SCAN's shifts by at most 0.01 eV, or 2% of their mean size. Between gases, such shifts were within about 5% of those of PySCF with all electrons, though each metal had only two or three gases. No larger cell was tried, and no second code has repeated a film.", "lab_check": "Against hydroxyls' measured O 1s shifts in eight crystalline hydroxides and oxyhydroxides, r²SCAN's were 14% (0.16 eV) off on average, mostly too small, which passes our bar of 25%. LAK's and HSE06's were 12% off. In amorphous InGaZnO₄, ZnGa₂O₄ and ZnAl₂O₄, seven separations of O 1s from a metal's line, less the same in that metal's own oxide, were 92% (0.23 eV) off in r²SCAN, which misses that bar, though the sources themselves scatter by 0.1 to 0.3 eV. The shifts of metal–metal bonds in GaSe and InSe had the right sign and were 33% too small, but are too few for a test. No shift at a vacancy or a hydride was checked.", "series": "XPS shifts: added H atoms in amorphous In–Ga oxide (In:Ga = 2:1)", "cell": {"name": "cell 3, site 81", "atoms_with_no_defect": "In48 Ga24 O108", "side_Å": 13.19, "film's_density_g/cm³": 6.44}, "charge": "−1", "hydrogen_is": "H on metal", "atoms_within_4_Å_of_the_defect_or_described_below,_by_their_numbers_in_this_cell,_xyz_in_Å": "H 180: 0.00 0.00 0.00; In 7: 0.80 -0.46 -1.52; In 43: -0.35 1.96 0.20; O 103: -0.86 -0.18 2.04; Ga 54: -0.64 -1.87 1.35; O 171: 1.06 1.88 -1.52; O 88: 1.19 -2.06 1.28; O 81: -1.61 -2.21 -0.20; O 102: 2.71 0.59 0.23; O 89: -0.84 0.10 -2.72; O 130: -2.34 1.61 0.60; O 120: 0.94 -2.55 -1.82; Ga 69: -2.65 0.43 2.00; O 158: 1.24 2.96 1.15; Ga 56: 2.63 1.83 1.58; O 109: 2.66 0.00 -2.48; O 134: -1.45 3.05 -1.39; O 119: 1.88 0.77 3.07; Ga 68: 3.03 1.60 -1.44; In 0: -0.45 2.13 -3.13; Ga 58: -3.40 -1.88 -0.34; In 29: 2.37 -1.28 2.84; In 14: -0.21 0.47 3.96", "about_this_form": ["This form came from a search for H on metal, which usually isn't the lowest at this charge: in r²SCAN a hydroxyl beside a metal–metal bond is often lower."], "atoms": [{"line": "O 1s of atom 171", "is": "the most changed O within 4 Å", "neighbours_(and_how_many_O_each_metal_has)": "Ga at 1.99 Å (6 O), In at 2.22 Å (4 O), In at 2.23 Å (6 O), In at 2.36 Å (4 O)", "from_the_defect_Å": 2.64, "in_the_perfect_film": "Ga at 1.89 Å (4 O), In at 2.11 Å (5 O), In at 2.21 Å (6 O), In at 2.41 Å (6 O)", "moved_from_there_Å": 1.06, "initial-state_shift_in_r²SCAN_eV": -0.69, "of_which_the_change_from_the_perfect_film_eV": -0.84, "shift_with_the_hole_eV": {"r²SCAN": -0.75, "LAK": -0.75, "HSE06": -0.78}}, {"line": "In 3d of atom 7", "is": "the nearest metal to an H on metal", "neighbours": "O at 2.11, 2.12, 2.14 and 2.36 Å; H at 1.78 Å; nearest metal Ga at 3.04 Å", "from_the_defect_Å": 1.78, "in_the_perfect_film": "O at 2.05, 2.06, 2.11, 2.26 and 2.41 Å; nearest metal Ga at 2.97 Å", "moved_from_there_Å": 0.59, "initial-state_shift_in_r²SCAN_eV": 0.18, "of_which_the_change_from_the_perfect_film_eV": -0.34, "shift_with_the_hole_eV": {"r²SCAN": -0.03, "LAK": -0.02, "HSE06": -0.03}}], "other_atoms_within_4_Å": {"columns": "the atom (and its neighbours), its distance from the defect in Å, its initial-state shift in r²SCAN, and the change in that from the perfect film, in eV", "rows": ["In 43 (4 O and 1 H, was 6 O) 2.00 0.38 0.16", "O 103 (InGa2) 2.22 0.10 -0.24", "Ga 54 (4 O) 2.40 0.11 -0.17", "O 88 (In2Ga) 2.71 0.20 -0.23", "O 81 (InGa2, was In2Ga2) 2.74 0.31 -0.53", "O 102 (InGa2) 2.79 0.12 0.04", "O 89 (In2Ga) 2.85 -0.40 -0.14", "O 130 (In2Ga) 2.91 -0.59 0.12", "O 120 (In4) 3.28 0.16 -0.18", "Ga 69 (5 O) 3.35 -0.15 -0.07", "O 158 (In2Ga) 3.40 0.29 0.34", "Ga 56 (4 O) 3.57 0.34 0.34", "O 109 (InGa2) 3.64 -0.05 0.08", "O 134 (In3Ga) 3.65 -0.11 0.18", "O 119 (In2Ga2, was In2Ga) 3.68 0.84 0.78", "Ga 68 (6 O, was 4 O) 3.72 -0.21 -0.12", "In 0 (6 O) 3.81 -0.36 -0.40", "Ga 58 (4 O) 3.89 0.19 -0.31", "In 29 (5 O) 3.91 0.30 0.19", "In 14 (6 O, was 5 O) 3.99 0.27 -0.13"]}, "initial-state_shifts_in_r²SCAN_of_the_cell's_108_O": {"mean_change_from_the_perfect_film_of_the_12_within_4_Å_eV": -0.05, "greatest_eV": {"here": 0.91, "at_the_same_sites_in_the_perfect_film": 1.18}, "number_over_+0.8_eV": {"here": 3, "at_the_same_sites_in_the_perfect_film": 4}}, "rough_addition_to_the_shifts_beside_the_defect_if_it_were_alone,_with_no_background_or_free_carriers,_as_a_point_charge_in_the_film's_calculated_static_permittivity_eV": -0.17, "mean_seconds_for_one_hole_on_16_vCPUs,_with_the_last_two_starting_from_r²SCAN's_orbitals": {"the start in PBEsol": 276, "r²SCAN": 450, "LAK": 660, "HSE06": 2884}, "run_times": ["r²SCAN ground state, with core levels and field gradients, in VASP, 2 runs (180 to 181 atoms): 770 to 1,109 s each on 16 vCPUs (AMD EPYC).", "single points with a core hole in r²SCAN, then LAK, then HSE06, in VASP, 2 runs (181 atoms): 3,919 to 4,623 s each on 16 vCPUs (AMD EPYC, Intel Xeon).", "LAK ground state, with core levels and field gradients, in VASP (181 atoms): 714 s on 16 vCPUs (AMD EPYC).", "HSE06 ground state, with core levels and field gradients, in VASP (181 atoms): 3,935 s on 16 vCPUs (Intel Xeon)."]}